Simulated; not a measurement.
{"material": "CuPd(110) on Pt-ended PtCoO₂(0001) (delafossite structure)", "family": "metal films on metallic oxides", "design": {"metal": "CuPd(110)", "substrate": "PtCoO2(0001):Pt"}, "interface": "CuPd(110) on Pt-ended PtCoO₂(0001) (delafossite structure)", "metal_structure": "caesium chloride", "model": "A clean film on a clean face, at 0 K. It is strained to a common cell with at least six of its atoms to a layer, and never to a smaller one or a multiple of that, even where the two lattices match, so it usually meets the face at many different sites. The work of adhesion is the work to part them, or twice the metal's surface energy if that is less. The contact angle follows from it by the Young–Dupré equation.", "method": "r²SCAN+rVV10 with PAW at 450 eV, in the DFT code. The learned potential PET-MAD searched for the face's reconstruction and the film's placing, and DFT relaxed the lowest that it found, with the ceramic's lower half held and the film's outer layers rigid. There is no dipole correction. Each material's crystal and surface energy, and an insulator's band edges, were calculated once beforehand, and aren't among this design's timed runs.", "check_against_measurements": {"summary": "No measurement of wetting was found for these crystals, so the values are unchecked. On insulating oxides and halides, the same method's changes were 0.73 J/m² off, against 0.84 for predicting none.", "properties": {}}, "warnings": ["This face's ending names its highest atoms, or an ionic crystal's highest cation, which needn't make up its whole outer plane.", "The film is perfectly ordered, and none of its elements is let gather at a face. Its contact angle is only formal."], "caution": "Some of these results are doubtful; see the notes after them.", "work_of_adhesion_J_per_m2": 3.9, "work_to_part_J_per_m2": 4.84, "work_to_part_before_sides_relax_J_per_m2": 4.89, "work_to_part_by_PET_MAD_J_per_m2": 4.19, "given_back_as_sides_relax_J_per_m2": {"film": 0.03, "ceramic": 0.02}, "contact_angle_degrees": 0, "metal_surface_energy_J_per_m2": 1.95, "ceramic_surface_energy_mean_of_both_faces_J_per_m2": 2.87, "first_layer_above_highest_ceramic_atom_angstrom": 2.14, "first_layer_to_nearest_ceramic_atom": {"Cu–Pt": {"least_angstrom": 2.53, "mean_angstrom": 2.55, "film_atoms": 6, "film_atoms_near_the_least": 6, "near_means_within_angstrom": 0.35}, "Cu–O": {"least_angstrom": 4.42, "mean_angstrom": 4.45, "film_atoms": 6, "film_atoms_near_the_least": 6, "near_means_within_angstrom": 0.35}, "Cu–Co": {"least_angstrom": 5.2, "mean_angstrom": 5.29, "film_atoms": 6, "film_atoms_near_the_least": 6, "near_means_within_angstrom": 0.35}, "Pd–Pt": {"least_angstrom": 2.61, "mean_angstrom": 2.64, "film_atoms": 6, "film_atoms_near_the_least": 6, "near_means_within_angstrom": 0.35}, "Pd–O": {"least_angstrom": 4.53, "mean_angstrom": 4.55, "film_atoms": 6, "film_atoms_near_the_least": 6, "near_means_within_angstrom": 0.35}, "Pd–Co": {"least_angstrom": 5.31, "mean_angstrom": 5.38, "film_atoms": 6, "film_atoms_near_the_least": 6, "near_means_within_angstrom": 0.35}}, "in_the_top_angstrom_of_a_cell_of_the_bare_face": "1 Pt", "area_angstrom2": 75.3, "film_principal_strains": [0.0371, -0.0274], "angle_as_laid_between_film_shortest_in_plane_bond_and_face_shortest_repeat_degrees": 0.0, "k_mesh": [4, 3, 1], "crystals": ["PtCoO₂ is indexed in R-3m, with a = 2.811 Å, c = 17.763 Å, as DFT relaxed it. It started from the Materials Project's entry mp-19210, which PET-MAD relaxed first.", "CuPd is indexed in Pm-3m, with a = 2.966 Å, as DFT relaxed it. It started from the Crystallography Open Database's entry 9008813, which PET-MAD relaxed first."], "structure_relaxed_by_PET_MAD": {"cell_angstrom": [[5.623, 4.869, 0.0], [-7.028, 7.304, 0.0], [0.0, 0.0, 29.409]], "elements": ["Pt", "Pt", "Pt", "Pt", "Pt", "Pt", "Pt", "Pt", "Pt", "Pt", "Pt", "O", "O", "O", "O", "O", "O", "O", "O", "O", "O", "O", "Co", "Co", "Co", "Co", "Co", "Co", "Co", "Co", "Co", "Co", "Co", "O", "O", "O", "O", "O", "O", "O", "O", "O", "O", "O", "Pt", "Pt", "Pt", "Pt", "Pt", "Pt", "Pt", "Pt", "Pt", "Pt", "Pt", "O", "O", "O", "O", "O", "O", "O", "O", "O", "O", "O", "Co", "Co", "Co", "Co", "Co", "Co", "Co", "Co", "Co", "Co", "Co", "O", "O", "O", "O", "O", "O", "O", "O", "O", "O", "O", "Pd", "Pd", "Pd", "Pd", "Pd", "Pd", "Cu", "Cu", "Cu", "Cu", "Cu", "Cu", "Pd", "Pd", "Pd", "Pd", "Pd", "Pd", "Cu", "Cu", "Cu", "Cu", "Cu", "Cu", "Pd", "Pd", "Pd", "Pd", "Pd", "Pd", "Cu", "Cu", "Cu", "Cu", "Cu", "Cu", "Pd", "Pd", "Pd", "Pd", "Pd", "Pd", "Cu", "Cu", "Cu", "Cu", "Cu", "Cu"], "positions_angstrom": [[-2.849, 6.502, 15.37], [-1.379, 8.918, 15.353], [-1.444, 4.043, 15.428], [-0.057, 6.502, 15.438], [1.386, 8.926, 15.377], [0.037, 1.594, 15.454], [1.41, 4.039, 15.432], [2.787, 6.482, 15.481], [-5.621, 6.487, 15.356], [-4.163, 8.898, 15.395], [4.244, 4.043, 15.401], [-2.813, 6.485, 13.289], [-1.408, 8.936, 13.28], [-1.418, 4.057, 13.323], [-0.011, 6.483, 13.32], [1.39, 8.928, 13.296], [0.006, 1.632, 13.328], [1.406, 4.058, 13.328], [2.805, 6.491, 13.339], [-5.61, 6.493, 13.283], [-4.208, 8.94, 13.299], [4.231, 4.062, 13.309], [-4.213, 7.311, 12.34], [-2.812, 9.749, 12.341], [-2.815, 4.863, 12.349], [-1.406, 7.3, 12.346], [-0.001, 9.741, 12.334], [-1.411, 2.433, 12.372], [-0.005, 4.864, 12.367], [1.4, 7.296, 12.363], [-7.026, 7.315, 12.353], [1.404, 2.442, 12.36], [2.81, 4.874, 12.368], [-4.214, 5.684, 11.377], [-2.808, 8.122, 11.378], [-2.815, 3.237, 11.391], [-1.405, 5.675, 11.387], [0.001, 8.11, 11.382], [4.215, 5.687, 11.394], [-0.006, 3.245, 11.393], [1.403, 5.676, 11.395], [-1.405, 10.563, 11.378], [-5.622, 8.127, 11.384], [2.808, 3.256, 11.386], [-4.217, 5.681, 9.377], [-2.811, 8.116, 9.377], [-2.811, 3.246, 9.377], [-1.406, 5.681, 9.377], [0.0, 8.116, 9.377], [4.217, 5.681, 9.377], [0.0, 3.246, 9.377], [1.406, 5.681, 9.377], [-1.406, 10.55, 9.377], [-5.623, 8.116, 9.377], [2.811, 3.246, 9.377], [-4.214, 5.678, 7.394], [-2.808, 8.112, 7.394], [-2.808, 3.243, 7.394], [-1.402, 5.678, 7.394], [0.003, 8.112, 7.394], [4.22, 5.678, 7.394], [0.003, 3.243, 7.394], [1.409, 5.678, 7.394], [-1.402, 10.547, 7.394], [-5.619, 8.112, 7.394], [2.815, 3.243, 7.394], [-2.807, 6.489, 6.388], [-1.402, 8.923, 6.388], [-1.402, 4.054, 6.388], [0.004, 6.489, 6.388], [1.41, 8.923, 6.388], [0.004, 1.619, 6.388], [1.41, 4.054, 6.388], [2.816, 6.489, 6.388], [-5.619, 6.489, 6.388], [-4.213, 8.923, 6.388], [4.221, 4.054, 6.388], [-4.213, 7.3, 5.5], [-2.807, 9.735, 5.5], [-2.807, 4.865, 5.5], [-1.402, 7.3, 5.5], [0.004, 9.735, 5.5], [-1.402, 2.431, 5.5], [0.004, 4.865, 5.5], [1.41, 7.3, 5.5], [-7.024, 7.3, 5.5], [1.41, 2.431, 5.5], [2.816, 4.865, 5.5], [-1.053, 12.051, 17.663], [-4.472, 15.745, 17.677], [-4.084, 11.682, 17.688], [-5.013, 19.764, 17.674], [-7.551, 15.342, 17.674], [-1.451, 16.146, 17.703], [-2.761, 13.911, 17.608], [-6.266, 17.552, 17.549], [-5.78, 13.523, 17.605], [0.232, 14.291, 17.557], [-9.401, 17.12, 17.533], [-3.166, 17.984, 17.552], [-1.237, 14.096, 19.719], [-4.74, 17.754, 19.687], [-4.282, 13.705, 19.731], [-3.839, 9.632, 19.694], [-7.818, 17.345, 19.676], [-7.326, 13.301, 19.715], [-2.542, 11.867, 19.755], [-6.035, 15.536, 19.742], [-5.574, 11.472, 19.774], [-6.524, 19.561, 19.741], [-9.094, 15.12, 19.737], [-2.984, 15.93, 19.764], [-1.006, 12.071, 21.812], [-4.52, 15.723, 21.812], [-4.052, 11.665, 21.812], [-4.989, 19.781, 21.812], [-7.566, 15.317, 21.812], [-1.475, 16.129, 21.812], [-2.763, 13.897, 21.812], [-6.278, 17.549, 21.812], [-5.809, 13.491, 21.812], [0.282, 14.303, 21.812], [-9.323, 17.143, 21.812], [-3.232, 17.955, 21.812], [-1.24, 14.1, 23.909], [-4.755, 17.752, 23.909], [-4.286, 13.694, 23.909], [-3.818, 9.636, 23.909], [-7.8, 17.346, 23.909], [-7.332, 13.288, 23.909], [-2.529, 11.868, 23.909], [-6.043, 15.52, 23.909], [-5.575, 11.462, 23.909], [-6.512, 19.578, 23.909], [-9.089, 15.114, 23.909], [-2.998, 15.926, 23.909]]}, "structure_relaxed_by_DFT": {"cell_angstrom": [[5.623, 4.869, 0.0], [-7.028, 7.304, 0.0], [0.0, 0.0, 29.409]], "elements": ["Pt", "Pt", "Pt", "Pt", "Pt", "Pt", "Pt", "Pt", "Pt", "Pt", "Pt", "O", "O", "O", "O", "O", "O", "O", "O", "O", "O", "O", "Co", "Co", "Co", "Co", "Co", "Co", "Co", "Co", "Co", "Co", "Co", "O", "O", "O", "O", "O", "O", "O", "O", "O", "O", "O", "Pt", "Pt", "Pt", "Pt", "Pt", "Pt", "Pt", "Pt", "Pt", "Pt", "Pt", "O", "O", "O", "O", "O", "O", "O", "O", "O", "O", "O", "Co", "Co", "Co", "Co", "Co", "Co", "Co", "Co", "Co", "Co", "Co", "O", "O", "O", "O", "O", "O", "O", "O", "O", "O", "O", "Pd", "Pd", "Pd", "Pd", "Pd", "Pd", "Cu", "Cu", "Cu", "Cu", "Cu", "Cu", "Pd", "Pd", "Pd", "Pd", "Pd", "Pd", "Cu", "Cu", "Cu", "Cu", "Cu", "Cu", "Pd", "Pd", "Pd", "Pd", "Pd", "Pd", "Cu", "Cu", "Cu", "Cu", "Cu", "Cu", "Pd", "Pd", "Pd", "Pd", "Pd", "Pd", "Cu", "Cu", "Cu", "Cu", "Cu", "Cu"], "positions_angstrom": [[-2.858, 6.528, 15.366], [-1.385, 8.914, 15.345], [-1.458, 4.068, 15.407], [-0.059, 6.503, 15.425], [1.372, 8.926, 15.38], [0.016, 1.626, 15.455], [1.403, 4.066, 15.404], [2.787, 6.504, 15.469], [-5.612, 6.517, 15.356], [-4.17, 8.938, 15.394], [4.259, 4.077, 15.395], [-2.812, 6.488, 13.296], [-1.412, 8.937, 13.288], [-1.417, 4.057, 13.327], [-0.008, 6.487, 13.323], [1.392, 8.928, 13.308], [0.003, 1.636, 13.334], [1.404, 4.06, 13.326], [2.807, 6.495, 13.341], [-5.612, 6.496, 13.294], [-4.211, 8.941, 13.302], [4.226, 4.064, 13.314], [-4.215, 7.312, 12.341], [-2.813, 9.75, 12.342], [-2.815, 4.867, 12.35], [-1.406, 7.304, 12.345], [-0.002, 9.743, 12.34], [-1.41, 2.435, 12.368], [-0.004, 4.87, 12.361], [1.403, 7.3, 12.362], [-7.028, 7.317, 12.353], [1.404, 2.443, 12.357], [2.81, 4.878, 12.363], [-4.216, 5.684, 11.375], [-2.81, 8.122, 11.373], [-2.814, 3.24, 11.385], [-1.407, 5.677, 11.381], [0.001, 8.112, 11.378], [4.214, 5.688, 11.386], [-0.006, 3.247, 11.386], [1.403, 5.68, 11.386], [-1.406, 10.564, 11.375], [-5.624, 8.127, 11.379], [2.806, 3.258, 11.38], [-4.217, 5.681, 9.377], [-2.811, 8.116, 9.377], [-2.811, 3.246, 9.377], [-1.406, 5.681, 9.377], [0.0, 8.116, 9.377], [4.217, 5.681, 9.377], [0.0, 3.246, 9.377], [1.406, 5.681, 9.377], [-1.406, 10.55, 9.377], [-5.623, 8.116, 9.377], [2.811, 3.246, 9.377], [-4.214, 5.678, 7.394], [-2.808, 8.112, 7.394], [-2.808, 3.243, 7.394], [-1.402, 5.678, 7.394], [0.003, 8.112, 7.394], [4.22, 5.678, 7.394], [0.003, 3.243, 7.394], [1.409, 5.678, 7.394], [-1.402, 10.547, 7.394], [-5.619, 8.112, 7.394], [2.815, 3.243, 7.394], [-2.807, 6.489, 6.388], [-1.402, 8.923, 6.388], [-1.402, 4.054, 6.388], [0.004, 6.489, 6.388], [1.41, 8.923, 6.388], [0.004, 1.619, 6.388], [1.41, 4.054, 6.388], [2.816, 6.489, 6.388], [-5.619, 6.489, 6.388], [-4.213, 8.923, 6.388], [4.221, 4.054, 6.388], [-4.213, 7.3, 5.5], [-2.807, 9.735, 5.5], [-2.807, 4.865, 5.5], [-1.402, 7.3, 5.5], [0.004, 9.735, 5.5], [-1.402, 2.431, 5.5], [0.004, 4.865, 5.5], [1.41, 7.3, 5.5], [-7.024, 7.3, 5.5], [1.41, 2.431, 5.5], [2.816, 4.865, 5.5], [-1.074, 12.034, 17.646], [-4.44, 15.756, 17.658], [-4.11, 11.661, 17.667], [-4.98, 19.779, 17.665], [-7.516, 15.37, 17.653], [-1.441, 16.129, 17.673], [-2.773, 13.894, 17.611], [-6.237, 17.578, 17.547], [-5.774, 13.537, 17.589], [0.23, 14.256, 17.562], [-9.382, 17.125, 17.524], [-3.133, 17.999, 17.527], [-1.23, 14.089, 19.674], [-4.714, 17.768, 19.639], [-4.282, 13.714, 19.687], [-3.825, 9.623, 19.654], [-7.809, 17.354, 19.632], [-7.306, 13.312, 19.663], [-2.545, 11.868, 19.712], [-6.017, 15.556, 19.698], [-5.573, 11.465, 19.733], [-6.515, 19.561, 19.687], [-9.066, 15.126, 19.693], [-2.965, 15.937, 19.719], [-0.995, 12.074, 21.752], [-4.509, 15.726, 21.752], [-4.041, 11.668, 21.752], [-4.978, 19.784, 21.752], [-7.555, 15.32, 21.752], [-1.464, 16.132, 21.752], [-2.752, 13.9, 21.752], [-6.266, 17.552, 21.752], [-5.798, 13.494, 21.752], [0.294, 14.306, 21.752], [-9.312, 17.146, 21.752], [-3.22, 17.958, 21.752], [-1.229, 14.103, 23.849], [-4.743, 17.755, 23.849], [-4.275, 13.697, 23.849], [-3.806, 9.639, 23.849], [-7.789, 17.349, 23.849], [-7.32, 13.292, 23.849], [-2.518, 11.871, 23.849], [-6.032, 15.523, 23.849], [-5.563, 11.466, 23.849], [-6.5, 19.581, 23.849], [-9.078, 15.118, 23.849], [-2.986, 15.929, 23.849]]}, "work_of_adhesion_is_capped": "The calculated work to part is larger than the metal's own work of cohesion, so the work of adhesion is the latter. The work to part is the interface's, and a margin of under about 0.1 J/m² doesn't settle which would break first.", "notes_on_the_results": {"known_limit": "There is no Hubbard U, and no spin unless the metal is a magnet, so the oxide's metal ions at the cut face may be poorly described. "}, "run_times": ["search of a film's placings with PET-MAD (136 atoms): 86 s on 16 vCPUs (AMD EPYC).", "r²SCAN+rVV10 relaxation of a slab, 5 runs (48 to 136 atoms): 60 to 740 s each on 16 vCPUs (AMD EPYC, Intel Xeon)."]}